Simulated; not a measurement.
{"formula": "RbNbO3", "space_group": "P4mm", "property": "point defect", "of": {"defect": "O vacancy", "site": ["O", "2c", 0.5, 0, 0.5974]}, "method": {"name": "r²SCAN supercell at one k-point, searched from several starting structures in PBEsol, relaxed in VASP, given its energies by single points in our DFT code, corrected for its size, and set against HSE06's band edges", "program": "VASP 6.6.1 for the supercells' structures, with our DFT code for their energies, our DFT code for the band edges and the permittivity, and pydefect 0.10.1 for the correction", "known_error": "Seven anion vacancies' levels were 0.6 eV from measured ones on average; formation energies were 0.5 eV off for Schottky and Frenkel pairs, nearly all in halides, and a like calculation of neutral oxygen vacancies was 0.8 eV off. All those tests but the oxygen vacancies' had VASP's energies for the supercells, and not our DFT code's. The cells weren't relaxed again in our DFT code, which would usually change the energies only slightly."}, "notes": ["In such a compound of Nb, HSE06's gap may be too wide as well as too narrow, and the levels' depths err with it. The edges' error also passes into the formation energies of charged states, and of those with a shallow or localised carrier.", "The remaining notes are on the crystal's structure and ground state.", "The measured crystal that matches it was made under high pressure, and may be only metastable at normal pressure.", "A real form can lie above another if it is made at high pressure or temperature. DFT can also misrank two forms, as r²SCAN puts rutile above anatase, and hcp Co above bcc.", "The gap in r²SCAN is typically 20 to 30% too narrow, by our tests."], "caution": "Some of these results are doubtful; see the notes after them.", "structure": {"cell": {"a": 3.837, "c": 5.506}, "sites": [["Rb", "1a", 0, 0, 0], ["Nb", "1b", 0.5, 0.5, 0.5083], ["O", "1b", 0.5, 0.5, 0.1854], ["O", "2c", 0.5, 0, 0.5974]], "relaxed_in": "r²SCAN", "starting_structure": "a measured one from the Crystallography Open Database"}, "values": {"host_band_gap_eV": 3.06, "stable_charges": [2, 1, 0], "further_charges_may_be_stable": true, "transition_levels": [{"charges": "+2/+1", "above_valence_band_eV": 2.92, "below_conduction_band_eV": 0.15, "kind": "electron localised at the defect"}, {"charges": "+1/0", "above_valence_band_eV": null, "below_conduction_band_eV": null}], "formation_energy_with_fermi_level_at_valence_band_top_eV": {"+2": -4.56, "+1": -1.64, "0": null}, "formation_energy_with_fermi_level_in_mid_gap_eV": -1.5, "growth_for_these_energies": {"favours_the_defect": "most", "chemical_potentials_from_elements_at_0_K_eV": {"O": -4.18}, "in_equilibrium_with": ["solid Rb₃NbO₄ from Alexandria", "solid Rb₃Nb₅O₁₀ from our own calculations"]}, "opposite_growth": {"chemical_potentials_from_elements_at_0_K_eV": {"O": -1.1}, "in_equilibrium_with": ["O₂ gas at 1000 K and 1 bar"], "adds_to_formation_energy_eV": 3.08}, "unpaired_electrons": {"+2": 0, "+1": 1}}, "ground_state": {"method": "r²SCAN", "program": "our DFT code", "energy_above_hull_meV_per_atom": 19, "magnetic_order": "none"}, "notes_on_the_results": {"notes": ["Charges from +2 to 0 were calculated, in a supercell of 50 atoms whose images lie 10.2 Å apart. There, at one mean-value k-point, away from Γ, VASP relaxed seven defect structures with PBEsol, and then, with r²SCAN, the best at each charge that the defect held. A relaxation stops, often at its first step in the second functional, once it is predicted to gain under 4 meV more in the first or 8 meV in the second, and that gain is counted. One that runs out of steps may have up to 50 meV left. The size correction (after Kumagai and Oba) uses a static permittivity of 6 to 42 by axis. Of two sites it is on the one that is lowest at a charge of +2, by 0.83 eV in PBEsol. Its other charges were started only there, and on another site its levels may differ.", "Aligned by the mean electrostatic potential, HSE06's valence-band top lies 0.70 eV below r²SCAN's, and its conduction-band bottom 0.30 eV above r²SCAN's, whose gap is 2.07 eV with the supercell's settings. Unless it is said below, a deep level stays put while those edges move, so its depth changes by that edge's shift.", "The formation energies and levels are from single points in our DFT code with r²SCAN, at the same k-point, on the structures that VASP relaxed: the perfect cell's and the defect's at a charge of +2, and also as the trapped electron distorts it. The elements' energies are our DFT code's too, as the chemical potentials are. The structures, the spins, the orbitals that decide which states count and the band masses are VASP's. So are r²SCAN's own gap and band edges above.", "At the level (+2/+1) the electron is localised on a single Nb (one with 4 O neighbours). Its energy is taken from the orbital that it fills, in the distorted cell with that orbital empty, since r²SCAN would spread it out, and moves with the conduction-band bottom from r²SCAN to HSE06. The level (+1/0) isn't given: a further electron may well be held like the one before it, but this method can't show how deeply. It isn't known whether the defect can turn negative.", "At a charge of +2, its 2 nearest Nb (at first 1.98 Å away) move about 0.3 Å outwards. At a charge of +1 the defect has the localised electron. 65% of its orbital is on one Nb. The Nb's 4 bonds to O, of 1.81 to 1.91 Å, lengthen by between 0.02 and 0.10 Å.", "These further numbers aren't settled. The distortion that traps the electron costs 1.14 eV, so that its light would peak at 1.77 eV.", "These numbers aren't settled, and are only for information. With the Fermi level at the valence-band top, the formation energy came out at 1.40 eV or less at a charge of 0. A bound isn't a run's energy, but that of the next charge with a weakly bound carrier added.", "O₂ is taken as no richer than at 1000 K and 1 bar, and all else is at 0 K. With the Fermi level less than 2.28 eV above the valence-band top its energy is below zero, so it would form until it had pushed the Fermi level back.", "The remaining notes are on the crystal's structure and ground state.", "The crystal's relaxation moved far from the starting structure.", "Its volume ends 17% larger and its cell's c ends 28% longer than in the measured structure from which it began, which is beyond the usual error.", "The crystal lies 19 meV per atom above another structure of this formula, a measured one (COD 1530739) in space group P-1."]}, "run_times": {"this_property": ["Our DFT code, r²SCAN single point (5 atoms, 100 k-points): 6 s on 4 vCPUs (Intel Xeon).", "Our DFT code, HSE06 single point with band energies (5 atoms, 108 k-points, bands at 2 k-points): 11 s on 16 vCPUs (AMD EPYC).", "Our DFT code, r²SCAN single point with band energies (5 atoms, 216 k-points, bands at 4 k-points): 11 s on 4 vCPUs (Intel Xeon).", "Our DFT code, r²SCAN DFPT Γ-point phonons, permittivity and Born charges with their ground state (5 atoms, 100 k-points, further k-points of its own for the field's response): 63 s on 4 vCPUs (Intel Xeon).", "pydefect, finite-size charge corrections, 9 runs: 2 to 5 s each on 4 vCPUs, summing to 32 s.", "Our DFT code, r²SCAN single point, 3 runs (1 k-point): from 14 s (50 atoms) to 35 s (49 atoms, charged cell) on 4 vCPUs (Intel Xeon), summing to 80 s.", "Our DFT code, r²SCAN single point with band energies (5 atoms, 216 k-points, bands at 20 k-points): 18 s on 4 vCPUs (Intel Xeon).", "Its runs, timed or not, include those on the perfect crystal, and any on an element, but not those behind its hull of competing phases."]}}